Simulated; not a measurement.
{"formula": "Y6C2SeS3", "space_group": "C2/m", "property": "band gap", "method": {"name": "HSE06, without phonons or spin–orbit coupling", "program": "dft", "known_error": "In our tests HSE06 closed several narrow gaps, of up to 0.3 eV, and an optical one of 0.75 eV. A zero can also be false where the real crystal has a lower symmetry."}, "notes": ["The calculation keeps the crystal's symmetry, so it could miss a gap that needs orbitals or charges to order, or atoms to pair."], "values": {"band_gap_eV": 0.0}, "structure": {"cell": {"a": 16.786, "b": 3.795, "c": 7.84, "beta": 103.42}, "sites": [["Y", "4i", 0.1732, 0, 0.124], ["Y", "4i", 0.1759, 0, 0.5645], ["Y", "4i", 0.4822, 0, 0.729], ["C", "4i", 0.3313, 0, 0.6642], ["Se", "2a", 0, 0, 0], ["S", "2c", 0, 0, 0.5], ["S", "4i", 0.3384, 0, 0.165]], "relaxed_in": "r²SCAN", "starting_structure": "a calculated one from the Alexandria database"}, "ground_state": {"method": "r²SCAN", "program": "dft", "energy_above_hull_meV_per_atom": 25, "band_gap_eV": 0.0, "magnetic_order": "none"}, "run_times": {"this_property": ["HSE06 single point with band energies (12 atoms, 80 k-points, bands at 8 k-points): 27 s on 16 vCPUs (AMD EPYC)."]}}